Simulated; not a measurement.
{"formula": "Cs2Tl2MnCl6", "space_group": "C2/m", "property": "electric field gradients and quadrupole couplings", "method": {"name": "r²SCAN+U+rVV10 (U = 1.7 eV on Mn)", "program": "dft", "known_error": "In our tests on 74 crystals, none a known magnet or with a U, 83 quadrupole couplings lay typically 10% from the measured ones, but small ones can be far off, and in four salts with nearly degenerate d orbitals Fe's Mössbauer splittings were mostly 1.6 to 3 times too large."}, "notes": ["The gradients are for atoms at rest. Vzz is the tensor's principal value of largest size. A coupling is the size of eQVzz/h, for the isotope's tabulated quadrupole moment Q (Stone, IAEA, INDC(NDS)-0833, 2021). A site's number counts its element's sites in the structure's order.", "Spin–orbit coupling is left out, which can move the gradients at and beside Tl. In our tests it moved some heavy elements' by next to nothing, and Bi's in Bi₂Se₃ by over half.", "We haven't compared a gradient at Tl with measurement, so the known error doesn't cover it.", "The gradients are those of the magnetic state, whose order, uneven filling of the orbitals or slight distortion can give a site a gradient or an asymmetry that the structure's symmetry forbids. Where it makes a site's atoms differ, the largest is given. An NQR line leaves out the hyperfine field of that order, which would split it.", "The remaining notes are on the crystal's structure and ground state.", "In our tests on five chlorides and bromides, the gap in r²SCAN with a U was up to 1.5 eV too narrow.", "With spin–orbit coupling a gap in r²SCAN+U+rVV10 is usually too narrow, so it needn't be nearer the real one than the gap without.", "r²SCAN+U+rVV10 can choose the wrong magnetic order, or give one to a crystal that really has none."], "caution": "Some of these results are doubtful; see the notes after them.", "structure": {"cell": {"a": 8.546, "b": 13.3, "c": 6.953, "beta": 111.72}, "sites": [["Cs", "4g", 0, 0.3478, 0], ["Tl", "4h", 0, 0.1806, 0.5], ["Mn", "2a", 0, 0, 0], ["Cl", "4i", 0.1643, 0, 0.7569], ["Cl", "8j", 0.2026, 0.1352, 0.2231]], "relaxed_in": "r²SCAN+U+rVV10 (U = 1.7 eV on Mn)", "starting_structure": "a calculated one from the Alexandria database"}, "values": {"sites": {"Cs": {"Vzz_1e21_V_per_m2": 6.75, "asymmetry": 0.91, "isotope": "133Cs", "quadrupole_coupling_size_MHz": 0.56, "highest_NQR_line_MHz": 0.109}, "Tl": {"Vzz_1e21_V_per_m2": 9.97, "asymmetry": 0.06}, "Mn": {"Vzz_1e21_V_per_m2": -0.35, "asymmetry": 0.35, "isotope": "55Mn", "quadrupole_coupling_size_MHz": 2.76, "highest_NQR_line_MHz": 0.808}, "Cl1": {"Vzz_1e21_V_per_m2": -3.23, "asymmetry": 0.37, "Vzz_axis": "at 88° to its shortest bond (to Mn)", "isotope": "35Cl", "quadrupole_coupling_size_MHz": 6.39, "highest_NQR_line_MHz": 3.27}, "Cl2": {"Vzz_1e21_V_per_m2": 5.11, "asymmetry": 0.77, "Vzz_axis": "towards a neighbouring Mn", "isotope": "35Cl", "quadrupole_coupling_size_MHz": 10.1, "highest_NQR_line_MHz": 5.52}}}, "ground_state": {"method": "r²SCAN+U+rVV10", "program": "dft", "energy_above_hull_meV_per_atom": 90, "magnetic_order": "ferromagnetic", "kind_of_order_is_decided_in_this_method": false}, "notes_on_the_results": {"notes": ["By Löwdin's projections, Cl1's p orbital along the axis of Vzz holds 1.84 electrons, and the two across it 1.82 each on average; Cl2's p orbital along the axis of Vzz holds 1.82 electrons, and the two across it 1.86 each on average. These counts move charge from anions to cations, so they compare only between sites with like neighbours, and to about 0.03 electron. In our tests an imbalance of under 0.2 electron followed the gradient poorly.", "Where the asymmetry is near 1, Vzz's sign and axis say little.", "The remaining notes are on the crystal's structure and ground state.", "The magnetic order is undecided, since the lowest states are too close to rank with confidence."]}, "run_times": {"this_property": ["r²SCAN+U+rVV10 single point with electric field gradients (11 atoms, 120 k-points, spin-polarised): 47 s on 16 vCPUs (Intel Xeon).", "r²SCAN+U+rVV10 single point (11 atoms, 120 k-points, spin-polarised): 37 s on 16 vCPUs (Intel Xeon).", "Together these used 22 vCPU-minutes."]}}